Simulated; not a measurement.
{"formula": "Ca2VWO6", "space_group": "C2/m", "property": "refractive index and optical absorption", "method": {"name": "r²SCAN+U by independent particles, moved to HSE06's gap, without excitons, local fields, phonons or spin–orbit coupling", "program": "dft", "known_error": "We have no test on magnets, and in our tests on 54 other crystals with direct gaps over 1.2 eV, it missed the refractive index measured below the gap by 3% on average."}, "notes": ["In a magnet one shift for all transitions is crude, and those within an ion's own shell, which colour many such crystals, are missing. Its magnetic order, with its orbitals, has less symmetry than the given structure, and so adds to any difference between polarisations. Domains, or warmth, would average that part out. If p, d or f levels of W form a band edge, spin–orbit coupling mixes them, which can brighten a weak or forbidden transition, though not one that parity forbids, and can shrink the spread between polarisations.", "HSE06 can hold up moments and open a false gap in a compound that is really a metal, as many with one d electron or a mixed valence are.", "The onsets share the error of HSE06's gap. In our tests on seven magnetic oxides of Ti or V, HSE06's gap was 0.9 to 2.2 eV wider than the measured one.", "The remaining notes are on the crystal's structure and ground state.", "In our tests on oxides, the gap in r²SCAN with a U missed measured ones by 0.5 eV on average, and was about as often too wide as too narrow.", "r²SCAN+U can choose the wrong magnetic order, or give one to a crystal that really has none."], "caution": "The crystal's structure or ground state is in some doubt; see the notes after the results.", "values": {"refractive_index_at_long_wavelengths": 2.87, "electronic_permittivity": 8.26, "refractive_index_at_589_nm": 1.26, "refractive_index_at_589_nm_by_polarisation": {"at 37° from b": 1.5, "at 23° from a": 1.23, "at 41° from c": 1.02}, "birefringence_at_long_wavelengths": 0.244, "birefringence_at_589_nm": 0.482, "abbe_number": null, "onset_of_direct_absorption_at_1_per_μm_eV": 1.44, "onset_above_band_gap_eV": 0.28, "onset_of_direct_absorption_at_10_per_μm_eV": 1.54, "direct_absorption_at_589_nm_per_μm": 70, "efficiency_of_an_ideal_solar_cell_0.5_μm_thick_by_direct_absorption_percent": 22.0}, "structure": {"cell": {"a": 9.476, "b": 5.506, "c": 5.51, "beta": 125.33}, "sites": [["Ca", "4i", 0.25, 0, 0.7329], ["V", "2a", 0, 0, 0], ["W", "2d", 0, 0.5, 0.5], ["O", "4i", 0.2608, 0, 0.1652], ["O", "8j", 0.052, 0.2559, 0.3116]], "relaxed_in": "r²SCAN+U (U = 1 eV on V and 3 eV on W)", "starting_structure": "a calculated one from the Materials Project"}, "ground_state": {"method": "r²SCAN+U", "program": "dft", "energy_above_hull_meV_per_atom": 21, "magnetic_order": "antiferromagnetic"}, "notes_on_the_results": {"notes": ["Every transition is moved up by 0.44 eV, which makes the least direct gap 1.43 eV, as in HSE06. The band gap in HSE06 is 1.16 eV, and without phonons nothing is absorbed between the two.", "The transition across r²SCAN+U's least direct gap is weak: its Kane energy 2|p|²/m is 0.34 eV, as a mean over polarisations. No transition at that point up to 3.0 eV higher has a mean Kane energy of 1 eV.", "Some polarisation reaches 1 per μm at 1.43 eV, and at 1.53 eV all of them do, a spread of 0.09 eV. The first polarisation lies at 32° from c and the last at 55° from b, 86° apart.", "Up to 8 eV, the mean ε₂, smoothed by 0.1 eV, has peaks of 21 at 1.8 eV and 7.0 at 5.5 eV.", "Light of 589 nm lies above the direct gap, so the index there is the real part of a complex one, which we haven't tested and which can change fast with the wavelength. The mean index doesn't rise from 656 nm to 486, where it is 3.41 and 0.30, so it has no Abbe number.", "Sunlight (AM1.5G) offers 41.9 mA/cm² above the band gap of 1.16 eV, of which a film 500 nm thick on a mirror, with no reflection at its front, absorbs 27.9 by direct transitions. With only the radiative loss of a perfect absorber with that gap, a film's efficiency would be 22.0%.", "The remaining notes are on the crystal's structure and ground state.", "Another structure of this formula, one from the Materials Project in space group P2_1/c, lies 19 meV per atom below the crystal.", "The lowest calculated mixture of competing phases rests on the fitted energy of W, with which that metal's compounds are usually off by 0.1 eV for each of its atoms, and seldom by over 0.3. Alloys and other metal-rich compounds of W are left out in r²SCAN+U, and one of them might lower the mixture."]}, "run_times": {"this_property": ["HSE06 single point with band energies (20 atoms, 32 k-points, bands at 3 k-points, spin-polarised): 66 s on 16 vCPUs (Intel Xeon).", "PBEsol+U single point (20 atoms, 12 k-points, spin-polarised): 12 s on 4 vCPUs (Intel Xeon).", "HSE06 single point (20 atoms, 32 k-points, spin-polarised): 56 s on 16 vCPUs (Intel Xeon).", "r²SCAN+U single point with independent-particle optics (20 atoms, 168 k-points, 84-point k-mesh for the optics, 177 bands, k·p interpolation between the k-points, spin-polarised): 2.0 min on 16 vCPUs (Intel Xeon).", "r²SCAN+U single point with independent-particle optics (20 atoms, 168 k-points, 1 k-point for the optics, 66 empty bands, spin-polarised): 1.8 min on 16 vCPUs (Intel Xeon).", "Together these used 95 vCPU-minutes."]}}